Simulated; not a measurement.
{"material": "amorphous Si₆₆La₂₉P₅ oxide", "family": "silicate glasses and oxynitrides", "design": {"base": "Si", "second": "P", "second_percent": 5, "third": "La", "third_percent": 29, "fourth": null, "fourth_percent": 0, "nitrogen": 0}, "nominal_atomic_percent": {"La": 10.07, "O": 65.28, "P": 1.74, "Si": 22.92}, "method": "One cell of this glass, which learned potentials quenched from the melt and DFT then relaxed. One cell's values scatter about the glass's. Springs kept the hot anions from pairing. So fast a quench leaves more disorder than a real glass has, and the composition may really crystallise or unmix. VASP then calculated the cells in r²SCAN+rVV10 at one k-point, without spin. A cell counts as relaxed if no force is over 0.15 eV/Å. A learned potential proposes how the ions follow a strain or a field, and directions in which it slides are pinned. That can leave one cell's modulus a fifth too high. The moduli are Voigt's averages, an upper bound. Neighbours are counted within 1.32 times the cation's usual distance to its three nearest anions, and their means are over the cations. The mean bond length averages each kind of bond's median. The formation energy is from the elements' crystals and molecules, whose runs had their own cutoff and k-meshes, with no correction. The electrons' responses are plain r²SCAN's. The spectrum is of independent electrons on a finer mesh, with the empty bands raised by HSE06's shift. Tauc's line is fitted where α is 30,000 to 200,000 per cm, and no gap is given where it ends well below the cells' lowest transitions. The index is at 633 nm, from ε∞ in a finite field, with that spectrum's dispersion.", "check_against_measurements": {"summary": "Against measurements on dense films and bulk glasses of oxides and oxynitrides, this method's mean error, and its root-mean-square error in a change, were: density 1% low and 5% (45 cases); Young's modulus 18% low and 21% (29 cases); index 1% high and 3% (34 cases); dielectric constant κ 3% low and 37% (76 cases); Tauc gap 13% low and 23% (31 cases, and 1 with no value). Over amorphous materials of all sorts, they were 1% high and 2% for 50 bond lengths, and 1% high and 13% for 53 coordination numbers. No formation energy or thermal conductivity was compared.", "properties": {"density": {"bar": "met", "least_change_taken_as_resolved": "12%"}, "Young's modulus": {"bar": "missed, with an error in a change of 21% (23% among films), against a bar of 11% and 64% for predicting no change", "least_change_taken_as_resolved": "26%"}, "refractive index": {"bar": "missed, with an error in a change of 4.1% among films, against a bar of 3.5% and 19% for predicting no change", "least_change_taken_as_resolved": "7%"}, "dielectric constant κ": {"bar": "missed, with an error in a change of 37% (45% among films), against a bar of 15% and 90% for predicting no change", "least_change_taken_as_resolved": "57%"}, "Tauc gap": {"bar": "missed, with an error in a change of 23%, against a bar of 9% and 39% for predicting no change", "least_change_taken_as_resolved": "26%"}, "mean bond length": {"bar": "missed, with an error in a change of 2.7% among films, against a bar of 2% and 22% for predicting no change", "least_change_taken_as_resolved": "4%"}, "mean coordination number": {"bar": "missed, with an error in a change of 13% (15% among films), against a bar of 10% and 69% for predicting no change", "least_change_taken_as_resolved": "17%"}}}, "atoms_in_the_cell": {"La": 10, "O": 66, "P": 2, "Si": 23}, "density_g_per_cm3": 3.579, "mean_coordination": 4.743, "mean_bond_length_angstrom": 1.974, "formation_energy_ev_per_atom": -3.168, "failures": ["It gave no elastic constants. They came out unstable, which this method's noise can cause."], "structure_from_the_learned_potential": {"cubic_cell_side_angstrom": 11.342, "positions_angstrom": {"La": [[2.702, 0.845, 8.556], [2.081, 7.757, 9.134], [8.533, 3.717, 4.205], [7.152, 8.864, 7.294], [4.009, 0.142, 2.0], [9.717, 1.072, 6.859], [10.327, 6.977, 6.25], [3.778, 5.226, 7.109], [2.911, 8.627, 5.471], [10.113, 7.501, 1.273]], "O": [[7.62, 9.564, 11.037], [1.844, 11.094, 1.737], [5.093, 11.329, 11.108], [10.47, 2.536, 4.849], [1.043, 4.475, 0.237], [5.955, 4.209, 6.687], [0.848, 8.706, 6.947], [0.932, 5.976, 2.343], [8.522, 0.413, 0.631], [9.447, 8.602, 3.152], [4.199, 2.467, 2.276], [4.763, 1.784, 9.295], [5.419, 5.947, 2.474], [1.704, 1.855, 4.915], [9.521, 10.902, 9.718], [4.211, 9.645, 3.375], [8.894, 0.439, 3.175], [5.691, 9.931, 8.787], [3.193, 2.724, 6.897], [7.198, 0.628, 9.758], [10.916, 1.183, 1.566], [3.668, 5.931, 9.445], [4.334, 4.199, 4.126], [5.432, 9.375, 5.673], [0.493, 0.05, 7.635], [0.987, 6.996, 4.778], [7.49, 4.679, 1.34], [8.16, 10.216, 5.016], [6.361, 2.871, 3.499], [1.426, 3.065, 9.351], [8.83, 3.307, 10.737], [8.817, 2.55, 8.201], [0.107, 9.315, 9.226], [6.238, 11.22, 3.69], [9.783, 9.896, 7.093], [3.14, 6.003, 0.737], [10.521, 4.376, 8.95], [6.775, 8.672, 3.481], [7.008, 7.455, 9.619], [8.691, 2.614, 1.84], [5.114, 8.711, 11.059], [7.027, 7.296, 0.924], [8.004, 5.048, 9.039], [7.901, 1.477, 5.323], [8.379, 7.768, 5.437], [3.175, 10.006, 9.713], [10.252, 5.54, 4.0], [6.375, 6.612, 6.995], [9.255, 6.645, 10.751], [1.873, 1.945, 0.388], [10.521, 9.536, 0.436], [6.597, 5.539, 4.685], [0.379, 3.108, 6.932], [1.164, 4.368, 4.599], [0.888, 7.121, 11.335], [0.587, 0.105, 10.677], [8.36, 5.031, 6.254], [5.532, 5.394, 11.23], [3.326, 7.517, 7.306], [3.483, 3.738, 10.867], [1.341, 5.416, 7.886], [4.112, 6.595, 4.852], [4.35, 1.75, 4.61], [6.437, 2.403, 0.142], [9.077, 7.334, 8.14], [3.142, 0.145, 6.361]], "P": [[6.862, 5.358, 6.303], [4.865, 2.829, 3.582]], "Si": [[0.931, 0.676, 0.83], [7.723, 0.274, 4.294], [5.083, 5.687, 4.018], [11.292, 9.864, 7.632], [0.526, 5.725, 3.917], [8.427, 6.585, 9.4], [3.12, 1.62, 5.727], [0.604, 4.056, 8.263], [0.609, 2.997, 5.271], [4.747, 9.984, 10.056], [3.977, 5.286, 10.862], [5.84, 1.333, 10.342], [8.265, 8.752, 4.177], [1.932, 3.319, 10.903], [6.675, 8.256, 10.988], [8.178, 11.017, 10.602], [7.777, 3.232, 0.598], [1.524, 5.93, 0.829], [5.646, 9.674, 4.117], [10.859, 10.241, 10.419], [9.335, 1.102, 1.803], [6.358, 5.838, 1.186], [9.008, 3.781, 9.178]]}}, "structure_relaxed_by_dft": {"cubic_cell_side_angstrom": 11.352, "positions_angstrom": {"La": [[2.672, 0.939, 8.596], [2.099, 7.779, 9.162], [8.58, 3.675, 4.203], [6.957, 8.701, 7.3], [3.875, 11.182, 1.826], [9.685, 1.004, 6.845], [10.279, 7.154, 6.209], [3.947, 5.187, 7.399], [2.98, 8.38, 5.476], [10.135, 7.641, 1.237]], "O": [[7.589, 9.648, 10.982], [1.711, 10.975, 1.516], [5.154, 0.047, 11.083], [10.521, 2.457, 4.912], [1.014, 4.519, 0.29], [6.029, 4.009, 6.804], [1.101, 8.757, 6.96], [0.758, 6.043, 2.368], [8.604, 0.498, 0.442], [9.511, 8.583, 3.258], [4.25, 2.036, 2.303], [4.696, 1.916, 9.379], [5.566, 6.133, 2.609], [1.804, 1.889, 4.977], [9.419, 10.871, 9.498], [4.173, 9.507, 3.359], [8.712, 0.379, 3.032], [5.691, 9.953, 8.787], [3.221, 2.879, 6.945], [7.153, 0.73, 9.682], [10.888, 1.152, 1.611], [3.618, 5.99, 9.693], [4.361, 4.095, 3.716], [5.39, 9.253, 5.624], [0.506, 0.102, 7.57], [0.982, 6.951, 4.831], [7.553, 4.755, 1.377], [8.137, 10.26, 5.019], [6.429, 2.747, 3.373], [1.471, 3.18, 9.383], [8.9, 3.385, 10.754], [8.927, 2.556, 8.217], [0.134, 9.381, 9.147], [6.126, 11.216, 3.757], [10.006, 9.743, 6.853], [3.104, 5.995, 0.986], [10.558, 4.461, 8.945], [6.806, 8.748, 3.405], [6.962, 7.442, 9.653], [8.717, 2.637, 1.819], [5.113, 8.797, 11.096], [7.072, 7.387, 0.928], [8.012, 5.054, 9.055], [7.923, 1.49, 5.271], [8.237, 7.764, 5.427], [3.176, 10.117, 9.782], [10.206, 5.538, 4.129], [6.339, 6.421, 7.029], [9.26, 6.697, 10.754], [1.786, 1.951, 0.368], [10.443, 9.627, 0.29], [6.577, 5.293, 4.755], [0.452, 3.225, 6.936], [1.135, 4.315, 4.484], [0.933, 7.179, 0.03], [0.396, 0.248, 10.559], [8.391, 4.957, 6.294], [5.512, 5.443, 0.055], [3.513, 7.498, 7.432], [3.469, 3.765, 11.061], [1.408, 5.527, 7.961], [4.109, 6.317, 4.973], [4.491, 1.866, 4.755], [6.481, 2.509, 0.118], [9.006, 7.367, 8.133], [3.271, 0.29, 6.505]], "P": [[6.884, 5.167, 6.363], [4.938, 2.659, 3.494]], "Si": [[0.819, 0.679, 0.737], [7.646, 0.283, 4.261], [5.1, 5.534, 4.028], [0.1, 9.888, 7.529], [0.462, 5.706, 3.955], [8.414, 6.601, 9.415], [3.226, 1.736, 5.803], [0.646, 4.159, 8.275], [0.649, 2.988, 5.293], [4.76, 10.063, 10.059], [3.946, 5.32, 11.098], [5.837, 1.447, 10.352], [8.252, 8.792, 4.191], [1.909, 3.365, 10.969], [6.675, 8.315, 10.995], [8.135, 11.089, 10.474], [7.828, 3.315, 0.595], [1.479, 5.968, 0.91], [5.613, 9.642, 4.086], [10.779, 10.313, 10.268], [9.291, 1.1, 1.737], [6.424, 5.932, 1.277], [9.069, 3.813, 9.177]]}}, "run_times": ["melt and quench on the learned potential PET-MAD-S 1.6 (with VASP's single points, to correct its pressure), 6 runs (101 to 103 atoms): 6,015 to 8,345 s each on 4 vCPUs (AMD EPYC).", "r²SCAN+rVV10 relaxation in VASP, 6 runs (101 to 103 atoms): 482 to 2,238 s each on 16 vCPUs (AMD EPYC, Intel Xeon).", "r²SCAN response to a field in VASP, 4 runs (101 to 103 atoms): 1,667 to 2,395 s each on 16 vCPUs (AMD EPYC).", "r²SCAN response to a field in VASP (again, by damped steps, as the Born charges had missed their sum rule), 3 runs (101 atoms): 2,542 to 3,536 s each on 16 vCPUs (AMD EPYC).", "r²SCAN+rVV10 force constants in VASP, 4 runs (101 to 103 atoms): 726 to 1,061 s each on 16 vCPUs (AMD EPYC, Intel Xeon).", "r²SCAN+rVV10 elastic constants in VASP, with no result, 2 runs: 1,234 to 1,303 s each on 16 vCPUs (AMD EPYC, Intel Xeon).", "HSE06 levels in VASP, 4 runs (101 to 103 atoms): 202 to 651 s each on 16 vCPUs (AMD EPYC, Intel Xeon).", "r²SCAN optical spectrum in VASP, 4 runs (101 to 103 atoms): 839 to 1,966 s each on 16 vCPUs (AMD EPYC).", "r²SCAN+rVV10 elastic constants in VASP, 4 runs (101 to 103 atoms): 1,314 to 1,763 s each on 16 vCPUs (AMD EPYC, Intel Xeon)."]}